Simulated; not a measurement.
{"formula": "Mn5SnO8", "space_group": "P1", "property": "refractive index and optical absorption", "method": {"name": "r²SCAN+U by independent particles, moved to HSE06's gap, without excitons, local fields, phonons or spin–orbit coupling", "program": "dft", "known_error": "We have no test on magnets, and in our tests on 54 other crystals with direct gaps over 1.2 eV, it missed the refractive index measured below the gap by 3% on average."}, "notes": ["HSE06 can hold up moments and open a false gap in a compound that is really a metal, as many with one d electron or a mixed valence are.", "The onsets share the error of HSE06's gap. In our tests on 44 magnetic insulators of 3d metals, HSE06 missed the measured gap, mostly an edge of absorption, by 0.7 eV on average, and was usually too wide.", "The remaining notes are on the crystal's structure and ground state.", "In our tests on oxides, the gap in r²SCAN with a U missed measured ones by 0.5 eV on average, and was about as often too wide as too narrow.", "r²SCAN+U can choose the wrong magnetic order, or give one to a crystal that really has none."], "caution": "Some of these results are doubtful; see the notes after them.", "values": {"refractive_index_at_long_wavelengths": 2.44, "electronic_permittivity": 5.93, "refractive_index_at_589_nm": 2.08, "refractive_index_at_589_nm_by_polarisation": {"at 19° from c": 1.63, "nearly perpendicular to the ac plane": 2.08, "at 4° from a": 2.48}, "birefringence_at_long_wavelengths": 0.344, "birefringence_at_589_nm": 0.844, "abbe_number": null, "onset_of_direct_absorption_at_1_per_μm_eV": 1.32, "onset_above_band_gap_eV": 0.2, "onset_of_direct_absorption_at_10_per_μm_eV": 1.54, "direct_absorption_at_589_nm_per_μm": 11, "efficiency_of_an_ideal_solar_cell_0.5_μm_thick_by_direct_absorption_percent": 27.8}, "structure": {"cell": {"a": 6.062, "b": 6.21, "c": 10.523, "alpha": 87.8, "beta": 73.56, "gamma": 61.61}, "sites": [["Mn", "1a", 0, 0, 0], ["Mn", "1a", -0.009, 0.2424, 0.2444], ["Mn", "1a", -0.0002, 0.9746, 0.5007], ["Mn", "1a", 0.0062, 0.73, 0.744], ["Mn", "1a", 0.0106, 0.4825, 0.4978], ["Mn", "1a", 0.3787, 0.5608, 0.185], ["Mn", "1a", 0.3899, 0.04, 0.6869], ["Mn", "1a", 0.4814, 0.0102, 0.0032], ["Mn", "1a", 0.49, 0.4858, 0.5015], ["Mn", "1a", 1.0005, 0.4852, 0.9984], ["Sn", "1a", 0.605, 0.9224, 0.3113], ["Sn", "1a", 0.6104, 0.4298, 0.8104], ["O", "1a", 0.2145, 0.6272, 0.8776], ["O", "1a", 0.2212, 0.3854, 0.1122], ["O", "1a", 0.2222, 0.129, 0.3794], ["O", "1a", 0.231, 0.8448, 0.6361], ["O", "1a", 0.2666, 0.1158, 0.8882], ["O", "1a", 0.2673, 0.6115, 0.3887], ["O", "1a", 0.2623, 0.8978, 0.1153], ["O", "1a", 0.2697, 0.3777, 0.617], ["O", "1a", 0.7285, 0.8795, 0.1116], ["O", "1a", 0.7322, 0.1058, 0.8809], ["O", "1a", 0.7313, 0.5971, 0.3835], ["O", "1a", 0.7377, 0.3582, 0.6137], ["O", "1a", 0.7541, 0.1038, 0.3722], ["O", "1a", 0.7836, 0.6009, 0.8686], ["O", "1a", 0.7785, 0.3685, 0.105], ["O", "1a", 0.7888, 0.8243, 0.6305]], "relaxed_in": "r²SCAN+U (U = 1.7 eV on Mn)", "starting_structure": "a calculated one from the Materials Project"}, "ground_state": {"method": "r²SCAN+U", "program": "dft", "energy_above_hull_meV_per_atom": 85, "magnetic_order": "ferrimagnetic"}, "notes_on_the_results": {"notes": ["Every transition is moved up by 0.75 eV, which makes the least direct gap 1.12 eV, as in HSE06. That is also its band gap.", "The transition across r²SCAN+U's least direct gap, at Γ, is weak: its Kane energy 2|p|²/m is 0.01 eV, as a mean over polarisations. The first transition at that point whose mean Kane energy is 1 eV or more lies 2.84 eV higher.", "The polarisations' onsets lie close together: their spread, from where one reaches 1 per μm to where all do, is 0.08 eV.", "Up to 8 eV, the mean ε₂, smoothed by 0.1 eV, has peaks of 4.3 at 1.7 eV and 2.9 at 2.9 eV.", "Light of 589 nm lies above the direct gap, so the index there is the real part of a complex one, which we haven't tested and which can change fast with the wavelength. The mean index doesn't rise from 656 nm to 486, where it is 2.35 and 2.27, so it has no Abbe number.", "Sunlight (AM1.5G) offers 43.9 mA/cm² above the band gap of 1.12 eV, of which a film 500 nm thick on a mirror, with no reflection at its front, absorbs 36.8. With only the radiative loss of a perfect absorber with that gap, a film's efficiency would be 27.8%. That is as uncertain as the absorption near the edge.", "The shift exceeds the gap that it corrects, so the strength of the absorption near the edge is uncertain. Where that absorption is strong, the index is uncertain too, even at long wavelengths. In a magnet one shift for all transitions is crude, and those within an ion's own shell, which colour many such crystals, are missing.", "The remaining notes are on the crystal's structure and ground state.", "Another structure of this formula, one built by analogy in space group R-3m, lies 50 meV per atom below the crystal.", "Its opposed Mn moments are equal, as in an antiferromagnet, and it counts as ferrimagnetic only because no symmetry relates their sites."]}, "run_times": {"this_property": ["HSE06 single point with band energies (28 atoms, 24 k-points, bands at 6 k-points, spin-polarised): 1.7 min on 16 vCPUs (AMD EPYC).", "r²SCAN+U single point with independent-particle optics (28 atoms, 108 k-points, 263 bands, k·p interpolation between the k-points, spin-polarised): 8.2 min on 16 vCPUs (Intel Xeon).", "r²SCAN+U single point with independent-particle optics (28 atoms, 108 k-points, 1 k-point for the optics, 82 empty bands, spin-polarised): 3.7 min on 16 vCPUs (Intel Xeon).", "Together these used 3.6 vCPU-hours."]}}